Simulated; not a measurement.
{"series": "A free film of tetragonal (P4₂/nmc) ZrO2 with (101) faces, 6 layers of cations thick, at its crystal's own lattice, with both faces ended alike, doped with 1 × (2 La for Zr and 1 O vacancy) in the cell", "what_changes": "the ending", "about": "These values are gathered from the members' own records, and the series may have further members that aren't given here. A pair of members is compared in the methods that have both. The methods disagree on it if two put it in opposite orders, each by more than any stated margin, and it's otherwise too close to tell if one is within that margin. Signs are counted likewise. A percentage is null where the mean size is within the margin. Agreement between methods doesn't show that they're right.", "quantities": [{"quantity": "the segregation energy from the middle to the top layer, in eV for each atom of the first-named dopant", "methods_and_checks": ["Single points, in VASP unless another code is named, on r²SCAN+rVV10 structures that the learned potential PET-MAD searched, at 0 K with static nuclei. One-shot HSE06 is HSE06's energy and levels on r²SCAN+rVV10's orbitals, without self-consistency. Each member is in the lowest form that was found to keep its phase and its dopants' depth, and their sites in those needn't be alike. r²SCAN+rVV10's segregation energies, against 4 estimated from annealed surfaces (Y in ZrO2 and Al2O3, Ca in MgO and Mg in Al2O3): 143% off on average (our mark is 50%), and 3 are too large in size; 4 of 4 have the right sign. This missed our marks. Their trends across dopants, and the solution energies, are unchecked. A search with twice the effort, from another seed, found a lower form, by over 0.05 eV a cell, in 3 of 35 of the dopants' depths that keep their phase. The largest gain was 1.05 eV a cell, or 70% of their mean solution energy."], "members": [{"member": "bare", "note": "Its record lists doubts. With the dopants in the middle, the bonds of a face's layer change by 0.38 Å, though the film passes our mark, so the values that count from it include that rearrangement.", "r²SCAN+rVV10": -1.068, "r²SCAN": -1.048, "PBEsol": -0.958, "LDA": -1.001, "one-shot HSE06": -1.056}, {"member": "2 × (H2O taken up) on each face", "note": "Its record lists doubts.", "r²SCAN+rVV10": -0.749, "r²SCAN": -0.663, "PBEsol": -0.7, "LDA": -0.886, "one-shot HSE06": -0.683}], "agreement": {"margin": 0.03, "all methods": {"on_each_member's_sign": {"agree": 2, "disagree": 0}, "on_each_pair's_order": {"agree": 1, "disagree": 0}}, "r²SCAN against r²SCAN+rVV10": {"on_each_member's_sign": {"agree": 2, "disagree": 0}, "on_each_pair's_order": {"agree": 1, "disagree": 0}, "mean_difference": 0.053, "mean_absolute_difference_as_percent_of_the_mean_size": 5.8, "mean_absolute_difference_in_changes_between_members_as_percent_of_their_mean_size": 20.7}, "PBEsol against r²SCAN+rVV10": {"on_each_member's_sign": {"agree": 2, "disagree": 0}, "on_each_pair's_order": {"agree": 1, "disagree": 0}, "mean_difference": 0.0795, "mean_absolute_difference_as_percent_of_the_mean_size": 8.8, "mean_absolute_difference_in_changes_between_members_as_percent_of_their_mean_size": 19.1}, "LDA against r²SCAN+rVV10": {"on_each_member's_sign": {"agree": 2, "disagree": 0}, "on_each_pair's_order": {"agree": 1, "disagree": 0}, "mean_difference": -0.035, "mean_absolute_difference_as_percent_of_the_mean_size": 11.2, "mean_absolute_difference_in_changes_between_members_as_percent_of_their_mean_size": 63.9}, "one-shot HSE06 against r²SCAN+rVV10": {"on_each_member's_sign": {"agree": 2, "disagree": 0}, "on_each_pair's_order": {"agree": 1, "disagree": 0}, "mean_difference": 0.039, "mean_absolute_difference_as_percent_of_the_mean_size": 4.3, "mean_absolute_difference_in_changes_between_members_as_percent_of_their_mean_size": 16.9}}}, {"quantity": "the segregation energy from the middle to the second layer, in eV for each atom of the first-named dopant", "methods_and_checks": ["Single points, in VASP unless another code is named, on r²SCAN+rVV10 structures that the learned potential PET-MAD searched, at 0 K with static nuclei. One-shot HSE06 is HSE06's energy and levels on r²SCAN+rVV10's orbitals, without self-consistency. Each member is in the lowest form that was found to keep its phase and its dopants' depth, and their sites in those needn't be alike. r²SCAN+rVV10's segregation energies, against 4 estimated from annealed surfaces (Y in ZrO2 and Al2O3, Ca in MgO and Mg in Al2O3): 143% off on average (our mark is 50%), and 3 are too large in size; 4 of 4 have the right sign. This missed our marks. Their trends across dopants, and the solution energies, are unchecked. A search with twice the effort, from another seed, found a lower form, by over 0.05 eV a cell, in 3 of 35 of the dopants' depths that keep their phase. The largest gain was 1.05 eV a cell, or 70% of their mean solution energy."], "members": [{"member": "bare", "note": "Its record lists doubts. With the dopants in the middle, the bonds of a face's layer change by 0.38 Å, though the film passes our mark, so the values that count from it include that rearrangement.", "r²SCAN+rVV10": -0.414, "r²SCAN": -0.417, "PBEsol": -0.382, "LDA": -0.367, "one-shot HSE06": -0.407}, {"member": "2 × (H2O taken up) on each face", "note": "Its record lists doubts.", "r²SCAN+rVV10": -0.301, "r²SCAN": -0.227, "PBEsol": -0.325, "LDA": -0.471, "one-shot HSE06": -0.222}], "agreement": {"margin": 0.03, "all methods": {"on_each_member's_sign": {"agree": 2, "disagree": 0}, "on_each_pair's_order": {"agree": 0, "disagree": 1}}, "r²SCAN against r²SCAN+rVV10": {"on_each_member's_sign": {"agree": 2, "disagree": 0}, "on_each_pair's_order": {"agree": 1, "disagree": 0}, "mean_difference": 0.0355, "mean_absolute_difference_as_percent_of_the_mean_size": 10.8, "mean_absolute_difference_in_changes_between_members_as_percent_of_their_mean_size": 68.1}, "PBEsol against r²SCAN+rVV10": {"on_each_member's_sign": {"agree": 2, "disagree": 0}, "on_each_pair's_order": {"agree": 1, "disagree": 0}, "mean_difference": 0.004, "mean_absolute_difference_as_percent_of_the_mean_size": 7.8, "mean_absolute_difference_in_changes_between_members_as_percent_of_their_mean_size": 49.6}, "LDA against r²SCAN+rVV10": {"on_each_member's_sign": {"agree": 2, "disagree": 0}, "on_each_pair's_order": {"agree": 0, "disagree": 1}, "mean_difference": -0.0615, "mean_absolute_difference_as_percent_of_the_mean_size": 30.3, "mean_absolute_difference_in_changes_between_members_as_percent_of_their_mean_size": 192.0}, "one-shot HSE06 against r²SCAN+rVV10": {"on_each_member's_sign": {"agree": 2, "disagree": 0}, "on_each_pair's_order": {"agree": 1, "disagree": 0}, "mean_difference": 0.043, "mean_absolute_difference_as_percent_of_the_mean_size": 12.0, "mean_absolute_difference_in_changes_between_members_as_percent_of_their_mean_size": 63.7}}}, {"quantity": "the segregation energy from the second to the top layer, in eV for each atom of the first-named dopant", "methods_and_checks": ["Single points, in VASP unless another code is named, on r²SCAN+rVV10 structures that the learned potential PET-MAD searched, at 0 K with static nuclei. One-shot HSE06 is HSE06's energy and levels on r²SCAN+rVV10's orbitals, without self-consistency. Each member is in the lowest form that was found to keep its phase and its dopants' depth, and their sites in those needn't be alike. r²SCAN+rVV10's segregation energies, against 4 estimated from annealed surfaces (Y in ZrO2 and Al2O3, Ca in MgO and Mg in Al2O3): 143% off on average (our mark is 50%), and 3 are too large in size; 4 of 4 have the right sign. This missed our marks. Their trends across dopants, and the solution energies, are unchecked. A search with twice the effort, from another seed, found a lower form, by over 0.05 eV a cell, in 3 of 35 of the dopants' depths that keep their phase. The largest gain was 1.05 eV a cell, or 70% of their mean solution energy."], "members": [{"member": "bare", "note": "Its record lists doubts. With the dopants in the middle, the bonds of a face's layer change by 0.38 Å, though the film passes our mark, so the values that count from it include that rearrangement.", "r²SCAN+rVV10": -0.654, "r²SCAN": -0.631, "PBEsol": -0.576, "LDA": -0.634, "one-shot HSE06": -0.649}, {"member": "2 × (H2O taken up) on each face", "note": "Its record lists doubts.", "r²SCAN+rVV10": -0.448, "r²SCAN": -0.436, "PBEsol": -0.375, "LDA": -0.415, "one-shot HSE06": -0.461}], "agreement": {"margin": 0.03, "all methods": {"on_each_member's_sign": {"agree": 2, "disagree": 0}, "on_each_pair's_order": {"agree": 1, "disagree": 0}}, "r²SCAN against r²SCAN+rVV10": {"on_each_member's_sign": {"agree": 2, "disagree": 0}, "on_each_pair's_order": {"agree": 1, "disagree": 0}, "mean_difference": 0.0175, "mean_absolute_difference_as_percent_of_the_mean_size": 3.2, "mean_absolute_difference_in_changes_between_members_as_percent_of_their_mean_size": 5.3}, "PBEsol against r²SCAN+rVV10": {"on_each_member's_sign": {"agree": 2, "disagree": 0}, "on_each_pair's_order": {"agree": 1, "disagree": 0}, "mean_difference": 0.0755, "mean_absolute_difference_as_percent_of_the_mean_size": 13.7, "mean_absolute_difference_in_changes_between_members_as_percent_of_their_mean_size": 2.4}, "LDA against r²SCAN+rVV10": {"on_each_member's_sign": {"agree": 2, "disagree": 0}, "on_each_pair's_order": {"agree": 1, "disagree": 0}, "mean_difference": 0.0265, "mean_absolute_difference_as_percent_of_the_mean_size": 4.8, "mean_absolute_difference_in_changes_between_members_as_percent_of_their_mean_size": 6.3}, "one-shot HSE06 against r²SCAN+rVV10": {"on_each_member's_sign": {"agree": 2, "disagree": 0}, "on_each_pair's_order": {"agree": 1, "disagree": 0}, "mean_difference": -0.004, "mean_absolute_difference_as_percent_of_the_mean_size": 1.6, "mean_absolute_difference_in_changes_between_members_as_percent_of_their_mean_size": 8.7}}}, {"quantity": "the solution energy in the middle, against the dopants' and the host's own compounds, in eV for each atom of the first-named dopant", "methods_and_checks": ["Single points, in VASP unless another code is named, on r²SCAN+rVV10 structures that the learned potential PET-MAD searched, at 0 K with static nuclei. One-shot HSE06 is HSE06's energy and levels on r²SCAN+rVV10's orbitals, without self-consistency. Each member is in the lowest form that was found to keep its phase and its dopants' depth, and their sites in those needn't be alike. r²SCAN+rVV10's segregation energies, against 4 estimated from annealed surfaces (Y in ZrO2 and Al2O3, Ca in MgO and Mg in Al2O3): 143% off on average (our mark is 50%), and 3 are too large in size; 4 of 4 have the right sign. This missed our marks. Their trends across dopants, and the solution energies, are unchecked. A search with twice the effort, from another seed, found a lower form, by over 0.05 eV a cell, in 3 of 35 of the dopants' depths that keep their phase. The largest gain was 1.05 eV a cell, or 70% of their mean solution energy."], "members": [{"member": "bare", "note": "Its record lists doubts. With the dopants in the middle, the bonds of a face's layer change by 0.38 Å, though the film passes our mark, so the values that count from it include that rearrangement.", "r²SCAN+rVV10": 0.147, "r²SCAN": 0.112, "PBEsol": -0.023, "LDA": -0.051, "one-shot HSE06": -0.01}, {"member": "2 × (H2O taken up) on each face", "note": "Its record lists doubts.", "r²SCAN+rVV10": 0.17, "r²SCAN": 0.11, "PBEsol": -0.003, "LDA": 0.014, "one-shot HSE06": -0.019}], "agreement": {"margin": 0.03, "all methods": {"on_each_member's_sign": {"agree": 0, "disagree": 1, "too_close_to_tell": 1}, "on_each_pair's_order": {"agree": 0, "disagree": 0, "too_close_to_tell": 1}}, "r²SCAN against r²SCAN+rVV10": {"on_each_member's_sign": {"agree": 2, "disagree": 0}, "on_each_pair's_order": {"agree": 0, "disagree": 0, "too_close_to_tell": 1}, "mean_difference": -0.0475, "mean_absolute_difference_as_percent_of_the_mean_size": 30.0, "mean_absolute_difference_in_changes_between_members_as_percent_of_their_mean_size": null}, "PBEsol against r²SCAN+rVV10": {"on_each_member's_sign": {"agree": 0, "disagree": 0, "too_close_to_tell": 2}, "on_each_pair's_order": {"agree": 0, "disagree": 0, "too_close_to_tell": 1}, "mean_difference": -0.171, "mean_absolute_difference_as_percent_of_the_mean_size": 108.2, "mean_absolute_difference_in_changes_between_members_as_percent_of_their_mean_size": null}, "LDA against r²SCAN+rVV10": {"on_each_member's_sign": {"agree": 0, "disagree": 1, "too_close_to_tell": 1}, "on_each_pair's_order": {"agree": 0, "disagree": 0, "too_close_to_tell": 1}, "mean_difference": -0.177, "mean_absolute_difference_as_percent_of_the_mean_size": 111.7, "mean_absolute_difference_in_changes_between_members_as_percent_of_their_mean_size": null}, "one-shot HSE06 against r²SCAN+rVV10": {"on_each_member's_sign": {"agree": 0, "disagree": 0, "too_close_to_tell": 2}, "on_each_pair's_order": {"agree": 0, "disagree": 0, "too_close_to_tell": 1}, "mean_difference": -0.173, "mean_absolute_difference_as_percent_of_the_mean_size": 109.1, "mean_absolute_difference_in_changes_between_members_as_percent_of_their_mean_size": null}}}, {"quantity": "the solution energy in the top layer, against the dopants' and the host's own compounds, in eV for each atom of the first-named dopant", "methods_and_checks": ["Single points, in VASP unless another code is named, on r²SCAN+rVV10 structures that the learned potential PET-MAD searched, at 0 K with static nuclei. One-shot HSE06 is HSE06's energy and levels on r²SCAN+rVV10's orbitals, without self-consistency. Each member is in the lowest form that was found to keep its phase and its dopants' depth, and their sites in those needn't be alike. r²SCAN+rVV10's segregation energies, against 4 estimated from annealed surfaces (Y in ZrO2 and Al2O3, Ca in MgO and Mg in Al2O3): 143% off on average (our mark is 50%), and 3 are too large in size; 4 of 4 have the right sign. This missed our marks. Their trends across dopants, and the solution energies, are unchecked. A search with twice the effort, from another seed, found a lower form, by over 0.05 eV a cell, in 3 of 35 of the dopants' depths that keep their phase. The largest gain was 1.05 eV a cell, or 70% of their mean solution energy."], "members": [{"member": "bare", "note": "Its record lists doubts. With the dopants in the middle, the bonds of a face's layer change by 0.38 Å, though the film passes our mark, so the values that count from it include that rearrangement.", "r²SCAN+rVV10": -0.921, "r²SCAN": -0.936, "PBEsol": -0.981, "LDA": -1.052, "one-shot HSE06": -1.067}, {"member": "2 × (H2O taken up) on each face", "note": "Its record lists doubts.", "r²SCAN+rVV10": -0.579, "r²SCAN": -0.553, "PBEsol": -0.703, "LDA": -0.872, "one-shot HSE06": -0.702}], "agreement": {"margin": 0.03, "all methods": {"on_each_member's_sign": {"agree": 2, "disagree": 0}, "on_each_pair's_order": {"agree": 1, "disagree": 0}}, "r²SCAN against r²SCAN+rVV10": {"on_each_member's_sign": {"agree": 2, "disagree": 0}, "on_each_pair's_order": {"agree": 1, "disagree": 0}, "mean_difference": 0.0055, "mean_absolute_difference_as_percent_of_the_mean_size": 2.7, "mean_absolute_difference_in_changes_between_members_as_percent_of_their_mean_size": 12.0}, "PBEsol against r²SCAN+rVV10": {"on_each_member's_sign": {"agree": 2, "disagree": 0}, "on_each_pair's_order": {"agree": 1, "disagree": 0}, "mean_difference": -0.092, "mean_absolute_difference_as_percent_of_the_mean_size": 12.3, "mean_absolute_difference_in_changes_between_members_as_percent_of_their_mean_size": 18.7}, "LDA against r²SCAN+rVV10": {"on_each_member's_sign": {"agree": 2, "disagree": 0}, "on_each_pair's_order": {"agree": 1, "disagree": 0}, "mean_difference": -0.212, "mean_absolute_difference_as_percent_of_the_mean_size": 28.3, "mean_absolute_difference_in_changes_between_members_as_percent_of_their_mean_size": 47.4}, "one-shot HSE06 against r²SCAN+rVV10": {"on_each_member's_sign": {"agree": 2, "disagree": 0}, "on_each_pair's_order": {"agree": 1, "disagree": 0}, "mean_difference": -0.134, "mean_absolute_difference_as_percent_of_the_mean_size": 17.9, "mean_absolute_difference_in_changes_between_members_as_percent_of_their_mean_size": 6.7}}}, {"quantity": "the change in the top's vacuum level over the bottom's, with the dopants in the top layer, in eV", "methods_and_checks": [{"for": ["bare"], "about": "Single points, in VASP unless another code is named, on r²SCAN+rVV10 structures that the learned potential PET-MAD searched, at 0 K with static nuclei. One-shot HSE06 is HSE06's energy and levels on r²SCAN+rVV10's orbitals, without self-consistency. Each member is in the lowest form that was found to keep its phase and its dopants' depth, and their sites in those needn't be alike. It hasn't been checked against measurements. A search with twice the effort, from another seed, found a lower form, by over 0.05 eV a cell, in 3 of 35 of the dopants' depths that keep their phase. The largest gain was 1.05 eV a cell, or 70% of their mean solution energy. A doped film often has several nearly tied forms, and which is lowest can change the vacuum's step by 1 eV, or as much as its whole size."}, {"for": ["2 × (H2O taken up) on each face"], "about": "Single points, in VASP unless another code is named, on r²SCAN+rVV10 structures that the learned potential PET-MAD searched, at 0 K with static nuclei. One-shot HSE06 is HSE06's energy and levels on r²SCAN+rVV10's orbitals, without self-consistency. Each member is in the lowest form that was found to keep its phase and its dopants' depth, and their sites in those needn't be alike. It hasn't been checked against measurements. A search with twice the effort, from another seed, found a lower form, by over 0.05 eV a cell, in 3 of 35 of the dopants' depths that keep their phase. The largest gain was 1.05 eV a cell, or 70% of their mean solution energy. With hydrogen on the faces, the levels depend on which of several nearly tied arrangements is lowest. In 33 of our first 94 watered films with several forms, those within 0.1 eV of each other differed by over 0.5 eV in the vacuum's step, and by up to 1.9 eV, or 30% of an ionisation energy. A doped film often has several nearly tied forms, and which is lowest can change the vacuum's step by 1 eV, or as much as its whole size."}], "members": [{"member": "bare", "note": "Its record lists doubts. With the dopants in the middle, the bonds of a face's layer change by 0.38 Å, though the film passes our mark, so the values that count from it include that rearrangement.", "r²SCAN+rVV10": -0.43, "r²SCAN": -0.43, "PBEsol": -0.44, "LDA": -0.44}, {"member": "2 × (H2O taken up) on each face", "note": "Its record lists doubts.", "r²SCAN+rVV10": -0.59, "r²SCAN": -0.59, "PBEsol": -0.57, "LDA": -0.55}], "agreement": {"margin": 0.05, "all methods": {"on_each_member's_sign": {"agree": 2, "disagree": 0}, "on_each_pair's_order": {"agree": 1, "disagree": 0}}, "r²SCAN against r²SCAN+rVV10": {"on_each_member's_sign": {"agree": 2, "disagree": 0}, "on_each_pair's_order": {"agree": 1, "disagree": 0}, "mean_difference": 0.0, "mean_absolute_difference_as_percent_of_the_mean_size": 0.0, "mean_absolute_difference_in_changes_between_members_as_percent_of_their_mean_size": 0.0}, "PBEsol against r²SCAN+rVV10": {"on_each_member's_sign": {"agree": 2, "disagree": 0}, "on_each_pair's_order": {"agree": 1, "disagree": 0}, "mean_difference": 0.005, "mean_absolute_difference_as_percent_of_the_mean_size": 2.9, "mean_absolute_difference_in_changes_between_members_as_percent_of_their_mean_size": 18.8}, "LDA against r²SCAN+rVV10": {"on_each_member's_sign": {"agree": 2, "disagree": 0}, "on_each_pair's_order": {"agree": 1, "disagree": 0}, "mean_difference": 0.015, "mean_absolute_difference_as_percent_of_the_mean_size": 4.9, "mean_absolute_difference_in_changes_between_members_as_percent_of_their_mean_size": 31.2}}}]}